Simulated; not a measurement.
{"fragment": "CHCHCHCHCO", "formula": "C5H4O", "face": "Rh(111)", "about": "Part of a network of reactions for the thermal atomic layer deposition of Rh on itself. The slab was cut from the crystal at rev-vdW-DF2's lattice (a = 3.811 Å), and is 6.6 Å thick, with its lowest 50% of atoms held. In rev-vdW-DF2's tests of this slab with Cl, CO and an adatom, a finer k-mesh than the energies' moved an energy of adsorption by up to 0.01 eV (0.6%), a wider cell (where the site was the same) by 0.04 eV (2.1%), and more held layers by 0.06 eV (3.0%), where the percentages are of those energies' mean size. The clean slab has no moment in rev-vdW-DF2, but r²SCAN+rVV10 has a magnetic state that is 3 meV an atom lower, which isn't used.", "method": "Plane-wave PAW DFT. rev-vdW-DF2 made the structures and vibrations, from starts that learned potentials proposed, and r²SCAN+rVV10, optB88-vdW and RPBE are single points on those structures. optB88-vdW is close kin to rev-vdW-DF2, so their agreement shows little, and RPBE has no dispersion, so it binds large fragments too weakly. A star marks what is adsorbed. Each fragment is alone in its cell on a clean face, where a film that grows is crowded and rough. Energies are electronic, with no zero-point energy unless they say so. The slab is Rh64, with its lowest 32 atoms held, in a cell of 1.01 nm² by 22.5 Å, with a dipole correction. Its k-mesh is 2×2 shifted for structures and 3×3 shifted for energies, which are extrapolated from a Gaussian smearing of 0.2 eV. Each energy had a search for lower electronic states. rev-vdW-DF2's also tested for a magnet, and the other methods have spin only where it found one. Free molecules and solids were relaxed in rev-vdW-DF2 too, in cells and meshes of their own, and each method has one cutoff for them and the slab. Atoms count as bonded within 1.22 times the sum of their covalent radii plus 0.1 Å, and hollows of different stacking aren't told apart. Wavenumbers are with the slab held still, so by the reduced mass the stretch of a bond to one of its atoms is too low, by up to about half where that atom is much the lighter.", "search": "The learned potential PET-MAD relaxed 112 starts, which were made by docking it at random sites. It then tried 96 changes to the lowest. Another learned potential relaxed 144 more starts. DFT relaxed 5 of the proposed structures.", "known_errors": ["Against 9 binding energies of H, O and small molecules on Ru, Rh and Ir, derived from measurements, the mean absolute error was 0.33 eV (29% of the mean size) in rev-vdW-DF2, 0.49 (43%) in r²SCAN+rVV10, 0.33 (29%) in optB88-vdW and 0.29 (25%) in RPBE. In rev-vdW-DF2, all of them were too strong. RPBE's error is mostly that of NH₃ and two alkanes, which it binds too weakly or not at all. In rev-vdW-DF2, 7 differences between them of over 0.2 eV (0.61 on average) were 25% off, and 100% had the right sign. So rev-vdW-DF2 missed our pass mark (0.2 eV and 25%, with differences under 50% off and 85% right in sign). Trends between faces are barely tested. No measured case had a halogen, a precursor or a large ligand, or was on Mo or a compound.", "A random 75 early fragments were searched again, about three times as hard and from another seed. In rev-vdW-DF2 that found a state over 0.1 eV lower (3% of a mean formation energy) in 6 of them, by at most 0.8 eV. The larger ones among them had had about 50 to 65 starts on PET-MAD, where later ones have 112."], "first_starts_that_became_something_else_on_PET-MAD": {"cyclo[C(O)CHCHCHCH]*": 5, "cyclo[CH(CHCO)CHCH]*": 2, "cyclo[CCHCHCHCHO]*": 1}, "formation_energy_eV": {"reaction": "5 CH4(g) + H2O(g) → CHCHCHCHCO* + 9 H2(g)", "rev-vdW-DF2": 4.48, "r²SCAN+rVV10": 4.92, "optB88-vdW": 4.56, "RPBE": 6.72, "range": "2.24 eV, 43% of their mean size (0.44 eV without RPBE)", "signs": "agree"}, "in_rev-vdW-DF2": {"bonded": "C to 2 Rh; C to 1 Rh (×3); C to 3 Rh; O to 1 Rh", "bonds_to_the_slab_Å": {"C1–Rh(s)": [2.03, 2.06], "C3–Rh(s)": [2.18], "C5–Rh(s)": [2.19], "C7–Rh(s)": [2.17], "C9–Rh(s)": [2.06, 2.21, 2.43], "O10–Rh(s)": [2.11]}, "own_bonds_Å": {"C1–C3": 1.46, "C3–C5": 1.43, "C5–C7": 1.46, "C7–C9": 1.44, "C9–O10": 1.28}, "bader_charge_e": -0.59, "bader_charges_e": {"C1": -0.21, "C3": -0.07, "C5": -0.06, "C7": -0.06, "C9": 0.58, "O10": -1.01}, "work_function_eV": {"clean": 5.43, "with_it": 4.82}, "d_band_centre_of_the_bonded_atoms_when_clean_eV": -1.77, "largest_move_of_a_slab_atom_Å": 0.25, "wavenumbers_cm-1": "131 162 201 293 324 341 388 429 470 488 553 559 669 743 792 813 894 922 989 1052 1102 1157 1272 1334 1375 1396 2958 3007 3031 3063", "poses_and_their_eV_above_it_on_the_structures_mesh": [["C to 2 Rh; C to 1 Rh (×3); C to 3 Rh; O to 1 Rh", 0.0], ["C to 3 Rh; C to 1 Rh (×3); C to 2 Rh; O to 1 Rh", 0.31], ["C to 3 Rh (×2); C to 1 Rh (×3); O to 1 Rh", 0.34], ["C to 2 Rh; C to 1 Rh (×4)", 0.56]], "structure_Å": "C1 0.00 0.00 1.69; H2 0.76 0.31 2.43; C3 -1.09 -0.88 2.11; H4 -0.82 -1.82 2.61; C5 -2.46 -0.47 2.22; H6 -3.15 -1.16 2.71; C7 -2.87 0.92 2.16; H8 -3.69 1.24 2.81; C9 -1.96 1.94 1.69; O10 -1.97 3.16 2.07; Rh(s) 0.74 -0.97 0.07; Rh(s) -0.60 1.35 0.25; Rh(s) -2.02 -1.06 0.15; Rh(s) -3.37 1.34 0.08; Rh(s) -1.96 3.73 0.04"}, "run_times": ["a search for a fragment's poses with the learned potential PET-MAD (74 atoms): 436 s on 16 vCPUs (AMD EPYC).", "relaxations with a learned potential, and not DFT (74 atoms): 21 s on one shared H100.", "rev-vdW-DF2 relaxation of a slab, 6 runs (64 to 74 atoms): 27 to 158 s each on 16 vCPUs (AMD EPYC).", "rev-vdW-DF2 single point on a slab, with a search for lower electronic states, 3 runs (64 to 74 atoms): 21 to 279 s each on 16 vCPUs (AMD EPYC).", "r²SCAN+rVV10 single point on a slab, with a search for lower electronic states, 2 runs (64 to 74 atoms): 103 to 131 s each on 16 vCPUs (AMD EPYC).", "optB88-vdW single point on a slab, with a search for lower electronic states, 2 runs (64 to 74 atoms): 43 s each on 16 vCPUs (AMD EPYC).", "RPBE single point on a slab, with a search for lower electronic states, 2 runs (64 to 74 atoms): 26 to 46 s each on 16 vCPUs (AMD EPYC).", "rev-vdW-DF2 force constants of an adsorbate by finite differences in the DFT code, 2 runs (74 atoms): 361 to 428 s each on 16 vCPUs (AMD EPYC)."]}